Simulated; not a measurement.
{"formula": "RbNiPu2S4", "space_group": "Cmcm", "property": "electric field gradients and quadrupole couplings", "method": {"name": "r²SCAN", "program": "our DFT code", "known_error": "In our tests on 74 crystals, none a known magnet or with a U, 83 quadrupole couplings lay typically 10% from the measured ones, but small ones can be far off, and in four salts with nearly degenerate d orbitals Fe's Mössbauer splittings were mostly 1.6 to 3 times too large."}, "notes": ["The gradients are for atoms at rest. Vzz is the tensor's principal value of largest size. A coupling is the size of eQVzz/h, for the isotope's tabulated quadrupole moment Q (Stone, IAEA, INDC(NDS)-0833, 2021). A site's number counts its element's sites in the structure's order.", "Spin–orbit coupling is left out, which can move the gradients at and beside Pu. In our tests it moved some heavy elements' by next to nothing, and Bi's in Bi₂Se₃ by over half.", "The gradient at Ni is less sure than the known error says. In our repeats of gradients over 0.3 × 10²¹ V/m² that passed our other checks, our DFT code's and VASP's sizes differed by over a quarter at 17 of 48 sites of Ni and 12 of 44 of Ir, against 4% of all others.", "The gradients are those of the magnetic state, whose order, uneven filling of the orbitals or slight distortion can give a site a gradient or an asymmetry that the structure's symmetry forbids. Where it makes a site's atoms differ, the largest is given. An NQR line leaves out the hyperfine field of that order, which would split it.", "The remaining notes are on the crystal's structure and ground state.", "A partly filled 5f shell has several states in r²SCAN, and a calculation can end in one that is up to 0.1 eV per atom above the lowest, with another gap and another ranking of the magnetic orders. In our tests, r²SCAN's volumes for metals with moments on plutonium ran from 6% too small to 10% too large.", "The ground state's moments on plutonium are the spins alone, without the orbital moments that spin–orbit coupling brings. The real moments on plutonium, and their order, may be quite different, and in many such metals they vanish.", "DFT can miss strong correlation in the 5f bands of plutonium, so the real states at the Fermi level may be quite different.", "Without a U, r²SCAN can turn an insulating sulfide or selenide with moments into a metal, as r²SCAN did GaV₄S₈ in our tests, though most such metals had no gap in HSE06 either.", "r²SCAN can give a metal moments that are too large, or that the real one lacks, and can choose the wrong order."], "caution": "Some of these results are doubtful; see the notes after them.", "values": {"sites": {"Rb": {"Vzz_1e21_V_per_m2": -2.19, "asymmetry": 0.68, "Vzz_axis": "along b", "isotope": "87Rb", "quadrupole_coupling_size_MHz": 7.08, "highest_NQR_line_MHz": 3.81}, "Ni": {"Vzz_1e21_V_per_m2": -5.87, "asymmetry": 0.83, "isotope": "61Ni", "quadrupole_coupling_size_MHz": 23.0, "highest_NQR_line_MHz": 12.8}, "Pu": {"Vzz_1e21_V_per_m2": null}, "S1": {"Vzz_1e21_V_per_m2": -1.05, "asymmetry": 0.36, "isotope": "33S", "quadrupole_coupling_size_MHz": 1.77, "highest_NQR_line_MHz": 0.901}, "S2": {"Vzz_1e21_V_per_m2": 4.68, "asymmetry": 1.0, "isotope": "33S", "quadrupole_coupling_size_MHz": 7.86, "highest_NQR_line_MHz": 4.54}, "S3": {"Vzz_1e21_V_per_m2": 3.86, "asymmetry": 0.16, "isotope": "33S", "quadrupole_coupling_size_MHz": 6.48, "highest_NQR_line_MHz": 3.26}}}, "structure": {"cell": {"a": 4.022, "b": 14.004, "c": 13.697}, "sites": [["Rb", "4c", 0, 0.1034, 0.25], ["Ni", "4c", 0, 0.836, 0.25], ["Pu", "8f", 0, 0.3658, 0.0583], ["S", "4a", 0, 0, 0], ["S", "4c", 0, 0.4162, 0.25], ["S", "8f", 0, 0.2575, 0.6136]], "relaxed_in": "r²SCAN", "starting_structure": "a calculated one from the Alexandria database"}, "ground_state": {"method": "r²SCAN", "program": "our DFT code", "energy_above_hull_meV_per_atom": 0, "magnetic_order": "ferrimagnetic", "kind_of_order_is_decided_in_this_method": false}, "notes_on_the_results": {"notes": ["In 10²¹ V/m², Vzz comes out as +8.57 (asymmetry 0.57) at Pu. That isn't given as a value, since the f shell may be partly filled, and this calculation can't be relied on for which of its orbitals are filled.", "At Ni, S1, S2 and S3, a coarser mesh of k-points may change the gradient by up to a quarter, or by 0.04 × 10²¹ V/m² where it is small.", "Where the asymmetry is near 1, Vzz's sign and axis say little.", "The remaining notes are on the crystal's structure and ground state.", "The magnetic order is undecided, since the lowest states are too close to rank with confidence."]}, "run_times": {"this_property": ["Our DFT code, r²SCAN single point with electric field gradients, 2 runs (16 atoms, spin-polarised): 3.4 min (240 k-points) and 5.0 min (576 k-points) on 16 vCPUs (Intel Xeon)."]}}